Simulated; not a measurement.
{"formula": "CrMnCoSi", "space_group": "F-43m", "property": "optical response and colour of a metal", "method": {"name": "r²SCAN", "program": "dft", "known_error": "In our tests on 21 metals, its reflectance near 633 nm missed the measured one by 4 percentage points in the median, but by 19 to 28 in copper, TiN and AuAl₂, and in an earlier test by 38 in VN."}, "notes": ["The spectrum is that of independent particles, without local fields or spin–orbit coupling. The free electrons' damping isn't calculated, but taken as 0.1 eV. The transitions between bands are smeared by 0.1 eV, and their lifetimes, which would smooth peaks and dips, are left out.", "A reflectance is a flat surface's at normal incidence, and the colour is that of its mirror reflection in daylight. They and ε are means over polarisations. The film is free-standing and has that mean ε, and the sunlight is AM1.5G. The sphere is far smaller than the wavelength, and a value for a range is a mean over photon energy. The dip is the lowest clear local minimum from 390 to 750 nm, and its place is only rough.", "These are the figures of the magnetic order that is given, and can change much with that order. The plasma energy and colour can be far off if the moments are false.", "The lowest plasmon is taken as the first energy at which ε₁ rises through zero with an ε₂ under 2, or under 5 if that zero is sharp. The strongest peak of energy loss can lie far higher. Over 8 eV ε₁ often grazes zero, so the plasmon can be many eV wide, and another zero could have counted. Its energy hasn't been tested against measurement.", "The remaining notes are on the crystal's structure and ground state.", "r²SCAN puts the magnetic metals Cr, Fe and Co too low in energy beside many of their compounds, so one that has been made can seem unstable, most of all where that element is among its competing phases.", "r²SCAN can give a metal moments that are too large, or that the real one lacks, and can choose the wrong order."], "values": {"unscreened_plasma_energy_of_free_electrons_eV": 1.75, "lowest_plasmon_eV": 20.11, "interband_onset_eV": null, "reflectance_percent": {"450 nm": 53, "550 nm": 47, "633 nm": 44, "650 nm": 44}, "permittivity_at_633_nm": {"ε1": 18, "ε2": 13}, "dip_in_reflectance": {"wavelength_nm": 660, "reflectance_percent": 44}, "interband_ε2": {"0.5 eV": 16, "0.75 eV": 17, "1 eV": 14, "1.25 eV": 13, "1.5 eV": 17, "2 eV": 13, "3 eV": 22, "5 eV": 9.6}, "colour_CIELAB": {"L*": 75, "a*": -2, "b*": -5, "C*": 5}, "sunlight_absorbed_by_an_opaque_piece_percent": 52, "daylight_through_a_10_nm_film_percent": 22, "absorption_of_a_small_sphere_in_water_um2_per_um3": {"400 to 700 nm": 6.2, "700 to 1350 nm": 3.0}, "mean_interband_ε2_from_800_to_2500_nm": 15}, "structure": {"cell": {"a": 5.721}, "sites": [["Cr", "4a", 0, 0, 0], ["Mn", "4c", 0.25, 0.25, 0.25], ["Co", "4b", 0.5, 0.5, 0.5], ["Si", "4d", 0.75, 0.75, 0.75]], "relaxed_in": "r²SCAN", "starting_structure": "a calculated one from the Open Quantum Materials Database"}, "ground_state": {"method": "r²SCAN", "program": "dft", "energy_above_hull_meV_per_atom": 13, "magnetic_order": "ferrimagnetic"}, "notes_on_the_results": {"notes": ["The mean ε₁ first rises through zero at 0.27 eV, but with an ε₂ of 32 that is too damped to count as a plasmon. The lowest zero that is sharp, or has little loss, is the plasmon at 20.11 eV.", "Up to 8 eV, the mean ε₂ of the transitions between bands has local peaks of 17 at 1.5 eV, 26 at 2.6 eV, 31 at 3.4 eV and 9.1 at 6.5 eV. It is already over 1 at 0.3 eV, the lowest energy that is looked at, so no onset is given. A clear window, in which it stays under 1 just above the plasmon, is looked for only where the plasmon lies under 5 eV.", "The absorption of a small sphere of it in water has no strong, clear peak between 0.5 and 5 eV, but rises to 55 μm² per μm³ by 5 eV. The sphere's plasmon needs ε₁ near −3.5 and a small ε₂."]}, "run_times": {"this_property": ["r²SCAN single point with independent-particle optics (4 atoms, 17×17×17 k-mesh, 58 bands, k·p interpolation between the k-points, spin-polarised): 77 s on 4 vCPUs (AMD EPYC)."]}}